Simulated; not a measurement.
{"formula": "Mg3Ni2Ge", "space_group": "Fd-3m", "property": "optical response and colour of a metal", "method": {"name": "r²SCAN", "program": "dft", "known_error": "In our tests on 21 metals, its reflectance near 633 nm missed the measured one by 4 percentage points in the median, but by 19 to 28 in copper, TiN and AuAl₂, and in an earlier test by 38 in VN."}, "notes": ["The spectrum is that of independent particles, without local fields or spin–orbit coupling. The free electrons' damping isn't calculated, but taken as 0.1 eV. The transitions between bands are smeared by 0.1 eV, and their lifetimes, which would smooth peaks and dips, are left out.", "A reflectance is a flat surface's at normal incidence, and the colour is that of its mirror reflection in daylight. They and ε are means over polarisations. The film is free-standing and has that mean ε, and the sunlight is AM1.5G. The sphere is far smaller than the wavelength, and a value for a range is a mean over photon energy. The dip is the lowest clear local minimum from 390 to 750 nm, and its place is only rough.", "The lowest plasmon is taken as the first energy at which ε₁ rises through zero with an ε₂ under 2, or under 5 if that zero is sharp. The strongest peak of energy loss can lie far higher. Over 8 eV ε₁ often grazes zero, so the plasmon can be many eV wide, and another zero could have counted. Its energy hasn't been tested against measurement."], "values": {"unscreened_plasma_energy_of_free_electrons_eV": 4.24, "lowest_plasmon_eV": 15.66, "interband_onset_eV": null, "reflectance_percent": {"450 nm": 59, "550 nm": 62, "633 nm": 66, "650 nm": 67}, "permittivity_at_633_nm": {"ε1": -11, "ε2": 23}, "dip_in_reflectance": {"wavelength_nm": 480, "reflectance_percent": 57}, "interband_ε2": {"0.5 eV": 19, "0.75 eV": 38, "1 eV": 38, "1.25 eV": 36, "1.5 eV": 36, "2 eV": 21, "3 eV": 14, "5 eV": 5.7}, "plasmonic_quality_−ε1/ε2_at_633_nm": 0.49, "colour_CIELAB": {"L*": 83, "a*": 2, "b*": 2, "C*": 3}, "sunlight_absorbed_by_an_opaque_piece_percent": 37, "daylight_through_a_10_nm_film_percent": 21, "absorption_of_a_small_sphere_in_water_um2_per_um3": {"400 to 700 nm": 14, "700 to 1350 nm": 3.9}, "mean_interband_ε2_from_800_to_2500_nm": 35}, "structure": {"origin_choice": 2, "cell": {"a": 11.377}, "sites": [["Mg", "48f", 0.4292, 0.125, 0.125], ["Ni", "32e", 0.2068, 0.2068, 0.2068], ["Ge", "16c", 0, 0, 0]], "relaxed_in": "r²SCAN", "starting_structure": "a guess, made by putting other elements into another crystal's structure, and relaxing or resizing it with learned potentials"}, "ground_state": {"method": "r²SCAN", "program": "dft", "energy_above_hull_meV_per_atom": 0, "magnetic_order": "none"}, "notes_on_the_results": {"notes": ["The mean ε₁ first rises through zero at 0.68 eV, but with an ε₂ of 35 that is too damped to count as a plasmon. The lowest zero that is sharp, or has little loss, is the plasmon at 15.66 eV.", "Up to 8 eV, the mean ε₂ of the transitions between bands has a local peak of 45 at 0.9 eV. It is already over 1 at 0.3 eV, the lowest energy that is looked at, so no onset is given. A clear window, in which it stays under 1 just above the plasmon, is looked for only where the plasmon lies under 5 eV.", "The absorption of a small sphere of it in water has no strong, clear peak between 0.5 and 5 eV, but rises to 95 μm² per μm³ by 5 eV. The sphere's plasmon needs ε₁ near −3.5 and a small ε₂."]}, "run_times": {"this_property": ["r²SCAN single point with independent-particle optics (24 atoms, 6×6×6 k-mesh, 313 bands, k·p interpolation between the k-points): 99 s on 4 vCPUs (AMD EPYC)."]}}